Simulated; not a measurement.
{"formula": "Sr2Au3Sn", "space_group": "Pmm2", "property": "Mössbauer parameters", "of": {"nucleus": "197Au"}, "method": {"name": "r²SCAN", "program": "dft", "known_error": "Those of linear gold(I) were 11 to 38% too small, and those of square-planar gold(III) up to 1.9 mm/s off, most of all where the measured one is near zero."}, "notes": ["Spin–orbit coupling is left out, which can move the gradients at and beside Au and Sn. In our tests it moved some heavy elements' by next to nothing, and Bi's in Bi₂Se₃ by over half.", "Where the asymmetry is near 1, the signs and Vzz's axis say little.", "The line was fitted to shifts from −1.47 to +2.45 mm/s, so one outside that range may be further off."], "structure": {"cell": {"a": 3.938, "b": 4.837, "c": 8.277}, "sites": [["Sr", "1a", 0, 0, 0], ["Sr", "1b", 0, 0.5, 0.4596], ["Au", "1c", 0.5, 0, 0.3173], ["Au", "1c", 0.5, 0, 0.657], ["Au", "1d", 0.5, 0.5, 0.1394], ["Sn", "1d", 0.5, 0.5, 0.8035]], "relaxed_in": "r²SCAN", "starting_structure": "a calculated one from the Alexandria database"}, "values": {"sites": {"Au1": {"isomer_shift_mm_per_s": null, "quadrupole_splitting_mm_per_s": 3.65, "Vzz_1e21_V_per_m2": 33.8, "asymmetry": 0.32, "Vzz_axis": "along a"}, "Au2": {"isomer_shift_mm_per_s": null, "quadrupole_splitting_mm_per_s": 4.53, "Vzz_1e21_V_per_m2": 38.7, "asymmetry": 0.81, "Vzz_axis": "along a"}, "Au3": {"isomer_shift_mm_per_s": null, "quadrupole_splitting_mm_per_s": 3.84, "Vzz_1e21_V_per_m2": 34.6, "asymmetry": 0.54, "Vzz_axis": "along a"}}}, "ground_state": {"method": "r²SCAN", "program": "dft", "energy_above_hull_meV_per_atom": 36, "magnetic_order": "none"}, "notes_on_the_results": {"notes": ["The parameters are for atoms at rest. Velocities are for the γ ray of 77.3 keV. The splitting has the sign of eQVzz, for the ground level's tabulated quadrupole moment Q of +547 mb (Stone, IAEA, INDC(NDS)-0833, 2021). A site's number counts its element's sites in the structure's order.", "At Au1 the isomer shift comes out as +5.01 mm/s.", "At Au2 the isomer shift comes out as +3.92 mm/s.", "At Au3 the isomer shift comes out as +5.15 mm/s.", "By Löwdin's projections in the DFT code, Au1's d orbitals hold 9.73 electrons, and dxy + dx²−y² − (dxz + dyz)/2 − dz² is −0.01, with z along the axis of Vzz; Au2's d orbitals hold 9.70 electrons, and dxy + dx²−y² − (dxz + dyz)/2 − dz² is −0.06, with z along the axis of Vzz; Au3's d orbitals hold 9.70 electrons, and dxy + dx²−y² − (dxz + dyz)/2 − dz² is −0.03, with z along the axis of Vzz. These counts move charge from anions to cations, so they compare only between sites with like neighbours, and to about 0.03 electron. A positive imbalance makes Vzz more positive, but uneven p orbitals, which aren't counted, often outweigh it.", "The isomer shift is against a source in Pt, from the density at the nucleus by a straight line that is fitted to the measured shifts of 12 sites. It misses those by nearly a fifth of their range, so the shift isn't given as a value."]}, "run_times": {"this_property": ["r²SCAN single point with electric field gradients (6 atoms, 2,520 k-points): 4.3 min on 4 vCPUs (Intel Xeon).", "r²SCAN single point with electric field gradients on a coarser k-mesh as a check (6 atoms, 1,120 k-points): 51 s on 4 vCPUs (Intel Xeon).", "r²SCAN single point (6 atoms, 576 k-points): 34 s on 4 vCPUs (AMD EPYC).", "Together these used 23 vCPU-minutes."]}}